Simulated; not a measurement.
{"material": "amorphous La₂O₃", "defect": "Si in place of La", "method": "These results are calculated by density functional theory, in the hybrid HSE06 unless a key names another functional. The film is modelled by 6 periodic cells, with no surface, which were chosen from 9 for a low energy and a wide gap. First the learned potential PET-MAD-S 1.6 quenched them from the melt at about 400 K/ps, with springs to keep hot anions from pairing. r²SCAN then aged each by keeping whichever of over 100 local disturbances lowered it, and r²SCAN+rVV10 relaxed it to zero stress. Plain r²SCAN then relaxed its atoms once more. Each site is a random La atom of a cell. The film only relaxes about the defect, and isn't melted or annealed with it, so an impurity that was there during growth may be bonded otherwise. Our plane-wave PAW DFT code relaxed each charge at fixed volume and spin, first in r²SCAN (500 eV) from distorted starts and from the neighbouring charges' structures, and then in HSE06 (450 eV) from the best of those, at Γ. Spin–orbit coupling and zero-point motion are left out. Charged cells have Kumagai and Oba's correction, and vertical levels that of Gake et al., both in our own code, with the film's dielectric constants from perturbation theory in r²SCAN, at Γ in one to three of its cells.", "known_error": "In our tests, mostly on vacancies, H and main-group guests in oxides and nitrides, a site's thermodynamic level in HSE06 moved by 0.05 eV in VASP at the same structures (root mean square), by 0.2 in a cell four times as large, and by 0.2 with 60% more starts, which moved a mean of six sites by 0.1. Most hardly moved, and a few by 1 eV or more. Those starts moved HSE06's vertical levels by 0.4 eV, and formation energies in both HSE06 and r²SCAN by 0.2, apart from two sites in Si₃N₄. Where we compared them, HSE06's gaps of such cells lay from about 1.5 eV under measured ones (SiO₂ and AlN) to about 1 over (Nb₂O₅), so whether a level near an edge is in a real film's gap isn't settled.", "check_against_measurements": "In HSE06, eleven vertical levels in amorphous oxides were 0.9 eV from measured absorption, photoemission and detrapping energies (root mean square), which misses our bar of 0.6, though an absorption also has the attraction that these leave out. The error in a change was 1.2 eV, against 2.1 for predicting none. HSE06's thermodynamic levels in two silicate glasses failed against redox potentials in melts: under 80% of pairs were in order, and changes were worse than predicting none. A melt compensates each charge and these cells don't, and the errors follow the defect's charge, by about 1 eV for each unit.", "definitions": "A level is the Fermi level at which two relaxed charges are equal in energy, whatever barrier lies between them. A vertical level keeps the atoms of its first charge, and has no attraction between electron and hole. Each method's edges are its own highest filled and lowest empty levels of the same cell with nothing added. They can be tail states, and they and the film's own traps can lie on the miscoordinated atoms that a fast quench leaves. U is the level at which a charge gains an electron less that at which it loses one. It is given only at sites where every carrier is on or beside the defect, and the spin on the Si changes in both steps with no bond between anions made or broken, so its mean needn't be the difference of the mean levels. A carrier counts as spread if under about half of it lies in a sphere of 15 atoms' volume. So small a cell can't hold a shallow, hydrogen-like state. A state with no unpaired electron is spin-restricted. Each method has its own state of each charge, which is the lowest that it found, except that one with a spread carrier has to be 0.7 eV lower to count, and one with a carrier trapped elsewhere 0.5 eV. Charges that weren't tried can be lower, as the film itself can trap further carriers. A bond is any contact within 0.45 Å of the covalent radii's sum that no third atom bridges at over 80°. Formation energies have the Fermi level at the method's own valence edge, and exchange atoms with Si and double hcp La. They leave out what the glass itself gained, where undoing the defect shows a gain. If the Si held all the change, its formal valence would be the charge plus 3.", "charges_tried": ["+1", "0", "−1"], "sites": 5, "further_sites_left_out_as_their_cells_began_to_crystallise_in_the_search": ["site 3 of 6"], "levels": [{"charges": "+1/0", "above_valence_edge_in_hse06_ev": {"mean": 4.01, "standard_deviation": 0.14, "sites": 5}, "below_conduction_edge_in_hse06_ev": {"mean": 0.76, "standard_deviation": 0.07, "sites": 5}, "above_valence_edge_by_site_in_hse06_ev": [4.23, 4.01, 3.95, 4.0, 3.87], "above_valence_edge_in_r2scan_ev": {"mean": 3.24, "standard_deviation": 0.13, "sites": 5}, "notes_on_hse06": ["At all 5 sites a carrier lies mainly on the film's atoms beyond the defect's first neighbours at charge 0, in a trap that the film has anyway or that the defect made."]}, {"charges": "0/−1", "above_valence_edge_in_hse06_ev": {"mean": 4.14, "standard_deviation": 0.17, "sites": 5}, "below_conduction_edge_in_hse06_ev": {"mean": 0.64, "standard_deviation": 0.24, "sites": 5}, "above_valence_edge_by_site_in_hse06_ev": [3.93, 4.07, 4.37, 4.1, 4.23], "above_valence_edge_in_r2scan_ev": {"mean": 3.44, "standard_deviation": 0.18, "sites": 5}, "notes_on_hse06": ["At 4 of the 5 sites a carrier lies mainly on the film's atoms beyond the defect's first neighbours at charge 0, in a trap that the film has anyway or that the defect made.", "At 1 of the 5 sites a carrier lies mainly on the film's atoms beyond the defect's first neighbours at charge 0 and −1, in a trap that the film has anyway or that the defect made."]}, {"charges": "+1/−1", "above_valence_edge_in_hse06_ev": {"mean": 4.08, "standard_deviation": 0.05, "sites": 5}, "below_conduction_edge_in_hse06_ev": {"mean": 0.7, "standard_deviation": 0.11, "sites": 5}, "above_valence_edge_by_site_in_hse06_ev": [4.08, 4.04, 4.16, 4.05, 4.05], "above_valence_edge_where_all_carriers_are_on_or_beside_the_defect_in_hse06_ev": {"mean": 4.08, "standard_deviation": 0.05, "sites": 4}, "above_valence_edge_in_r2scan_ev": {"mean": 3.34, "standard_deviation": 0.09, "sites": 5}, "notes_on_hse06": ["At 1 of the 5 sites a carrier lies mainly on the film's atoms beyond the defect's first neighbours at charge −1, in a trap that the film has anyway or that the defect made."]}], "vertical_levels": [{"from_charge": "−1", "to_charge": "0", "above_valence_edge_in_hse06_ev": {"mean": 1.75, "standard_deviation": 0.28, "sites": 4}, "below_conduction_edge_in_hse06_ev": {"mean": 3.07, "standard_deviation": 0.25, "sites": 4}, "above_valence_edge_by_site_in_hse06_ev": [1.76, 2.12, 1.68, 1.44, null], "notes_on_hse06": ["At 1 of the 5 sites there is no value, as a carrier lay away from the defect, the orbital nearest the gap wasn't the defect's, the changed state wasn't found on it, or a calculation failed. The mean leaves such sites out."]}], "states_in_hse06": [{"charge": "+1", "sites_where_it_is_the_lowest_of_the_charges_tried_somewhere_in_the_gap": 5, "sites_by_unpaired_electrons": {"0": 5}, "bonds_of_the_added_Si": {"O": {"mean_number": 4.0, "mean_length_angstrom": 1.64}}, "formation_energy_in_r2scan_ev": {"mean": -1.5, "standard_deviation": 0.46, "sites": 5}}, {"charge": "0", "sites_by_where_its_carriers_lie": {"some trapped elsewhere in the film": 5}, "sites_where_it_is_the_lowest_of_the_charges_tried_somewhere_in_the_gap": 4, "sites_by_unpaired_electrons": {"1": 5}, "sites_by_element_with_most_spin": {"La": 5}, "spin_on_the_added_Si_where_the_state_has_unpaired_electrons": {"mean": 0.0, "standard_deviation": 0.0, "sites": 5}, "bonds_of_the_added_Si": {"O": {"mean_number": 4.0, "mean_length_angstrom": 1.64}}, "formation_energy_in_r2scan_ev": {"mean": 1.74, "standard_deviation": 0.55, "sites": 5}}, {"charge": "−1", "sites_by_where_its_carriers_lie": {"on or beside the defect": 4, "some trapped elsewhere in the film": 1}, "sites_where_it_is_the_lowest_of_the_charges_tried_somewhere_in_the_gap": 5, "sites_by_unpaired_electrons": {"0": 4, "2": 1}, "sites_by_element_with_most_spin": {"La": 1}, "the_guests_spin_and_bonds_are_of": "the 4 of these sites with no carrier elsewhere", "bonds_of_the_added_Si": {"O": {"mean_number": 3.0, "mean_length_angstrom": 1.69}, "La": {"mean_number": 1.2, "mean_length_angstrom": 3.31}}, "formation_energy_in_r2scan_ev": {"mean": 5.18, "standard_deviation": 0.52, "sites": 5}}], "film": {"cells": 6, "atoms_in_a_cell": {"La": 42, "O": 63}, "atoms_of_all_its_cells_by_number_of_bonds_in_r2scan": {"La": {"5": 21, "6": 139, "7": 86, "8": 6}, "O": {"3": 15, "4": 277, "5": 82, "6": 4}}, "density_in_r2scan_rvv10_g_per_cm3": 6.2, "static_dielectric_constant_in_r2scan": 27.33, "electronic_dielectric_constant_in_r2scan": 4.31, "gap_in_hse06_ev": 4.76, "gap_in_r2scan_ev": 3.74, "cells_found_to_trap_one_hole_stably_with_nothing_added_in_hse06": "6 of 6", "level_of_that_hole_above_valence_edge_in_hse06_ev": {"mean": 0.87, "standard_deviation": 0.08, "sites": 6}, "cells_found_to_trap_one_electron_stably_with_nothing_added_in_hse06": "6 of 6", "level_of_that_electron_above_valence_edge_in_hse06_ev": {"mean": 4.09, "standard_deviation": 0.18, "sites": 6}}, "run_times": ["a batch of r²SCAN relaxations in our DFT code, 124 runs (105 atoms): 15 to 959 s each on 16 vCPUs (AMD EPYC).", "a batch of HSE06 relaxations in our DFT code, 36 runs (105 atoms): 57 to 983 s each on 16 vCPUs (AMD EPYC).", "a batch of HSE06 single points in our DFT code, 5 runs (105 atoms): 99 to 118 s each on 16 vCPUs (AMD EPYC)."]}